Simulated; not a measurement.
{"formula": "MgIr2Si2", "space_group": "I4/mmm", "property": "band gap", "method": {"name": "HSE06, without phonons or spin–orbit coupling", "program": "dft", "known_error": "In our tests HSE06 closed several narrow gaps, of up to 0.3 eV, and an optical one of 0.75 eV. A zero can also be false where the real crystal has a lower symmetry."}, "caution": "The crystal's structure or ground state is in some doubt; see the notes after the results.", "values": {"band_gap_eV": 0.0, "band_gap_with_spin_orbit_eV": null}, "structure": {"cell": {"a": 4.058, "c": 9.557}, "sites": [["Mg", "2a", 0, 0, 0], ["Ir", "4d", 0, 0.5, 0.25], ["Si", "4e", 0, 0, 0.3786]], "relaxed_in": "r²SCAN", "starting_structure": "a calculated one from the Alexandria database"}, "ground_state": {"method": "r²SCAN", "program": "dft", "energy_above_hull_meV_per_atom": 48, "band_gap_eV": 0.0, "band_gap_with_spin_orbit_eV": 0.0, "magnetic_order": "none"}, "notes_on_the_results": {"notes": ["HSE06 with spin–orbit coupling wasn't run, since so plain a metal would have no gap with it either.", "The remaining notes are on the crystal's structure and ground state.", "Another structure of this formula, one from Alexandria in space group P4/nmm, lies 21 meV per atom below the crystal."]}, "run_times": {"this_property": ["HSE06 single point with band energies (5 atoms, 243 k-points, bands at 5 k-points): 10 s on 16 vCPUs (AMD EPYC)."]}}